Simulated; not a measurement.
{"formula": "Y2PtIn", "space_group": "P4/mmm", "property": "Bader charges", "method": {"name": "r²SCAN, with Bader's analysis of the density", "program": "our DFT code", "known_error": "In our tests on over 100 crystals, our DFT code's and VASP's mean charges of an element differed by 0.01 e in the median, and by about 0.3 e at most, in perchlorates, where our DFT code's match a calculation with all the electrons."}, "notes": ["A Bader charge is not an oxidation state: in a salt it's usually smaller, and in an alloy it also counts how the atoms share the space.", "Our own script averages the atoms' charges, and gives any maximum of the density on a bond between two like atoms of a non-metal or metalloid to those atoms.", "Electrons between the atoms, as in an electride, count as an atom's unless the density has a maximum there.", "The values leave out spin–orbit coupling."], "structure": {"cell": {"a": 3.522, "c": 7.74}, "sites": [["Y", "2g", 0, 0, 0.218], ["Pt", "1c", 0.5, 0.5, 0], ["In", "1d", 0.5, 0.5, 0.5]], "relaxed_in": "r²SCAN", "starting_structure": "a calculated one from the Alexandria database"}, "values": {"mean_charges_e": {"Y": 1.63, "Pt": -2.0, "In": -1.26}, "mean_basin_volumes_Å3": {"Y": 16.2, "Pt": 29.7, "In": 33.8}}, "ground_state": {"method": "r²SCAN", "program": "our DFT code", "energy_above_hull_meV_per_atom": 58, "magnetic_order": "none"}, "run_times": {"this_property": ["Our DFT code, r²SCAN single point with Bader charges (4 atoms, 2,028 k-points): 14 s on 4 vCPUs (AMD EPYC)."]}}